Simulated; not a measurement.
{"formula": "Ca3AlN3", "space_group": "P2_1/c", "property": "point defect", "of": {"defect": "Li on Ca's site", "site": ["Ca", "4e", 0.3529, 0.7175, 0.8047]}, "method": {"name": "DD-RSH-CAM supercell at one k-point, with the atoms held where r²SCAN left them after a search in PBEsol, and corrected for its size", "program": "VASP 6.6.1, with our DFT code for the band gap and the permittivities, and pydefect 0.10.1 for the correction", "known_error": "Four deep acceptors' levels were 0.4 to 1.2 eV deeper than measured."}, "notes": ["This Li has no valence electron left to give once the defect's charge is −1, so at +1 the further holes are on the host's atoms. Only the nearest neighbours are listed, so longer bonds may be left out.", "The remaining notes are on the crystal's structure and ground state.", "The gap in r²SCAN is typically 20 to 30% too narrow, by our tests."], "caution": "Some of these results are doubtful; see the notes after them.", "values": {"host_band_gap_eV": 4.04, "stable_charges": [1, 0, -1], "further_charges_may_be_stable": true, "transition_levels": [{"charges": "+1/0", "above_valence_band_eV": 0.39, "below_conduction_band_eV": 3.64}, {"charges": "0/-1", "above_valence_band_eV": 0.97, "below_conduction_band_eV": 3.07}]}, "structure": {"cell": {"a": 6.854, "b": 6.099, "c": 9.761, "beta": 93.83}, "sites": [["Ca", "4e", 0.076, 0.1419, 0.1495], ["Ca", "4e", 0.3529, 0.7175, 0.8047], ["Ca", "4e", 0.3729, 0.2069, 0.9238], ["Al", "4e", 0.1601, 0.5904, 0.0601], ["N", "4e", 0.1033, 0.0389, 0.3823], ["N", "4e", 0.2585, 0.6242, 0.5288], ["N", "4e", 0.3397, 0.0685, 0.6762]], "relaxed_in": "r²SCAN", "starting_structure": "a calculated one from the Materials Project"}, "ground_state": {"method": "r²SCAN", "program": "our DFT code", "energy_above_hull_meV_per_atom": 0, "magnetic_order": "none"}, "notes_on_the_results": {"notes": ["Charges from +3 to −1 were calculated, in a supercell of 112 atoms whose images lie 12.2 Å apart. There, at one mean-value k-point, away from Γ, VASP relaxed 18 defect structures with PBEsol, and then, with r²SCAN, the best at each charge that the defect held. A relaxation stops, often at its first step in the second functional, once it is predicted to gain under 4 meV more in the first or 8 meV in the second, and that gain is counted. One that runs out of steps may have up to 50 meV left. The size correction (after Kumagai and Oba) uses a static permittivity of 15 to 22 by axis. Of three sites it is on the one that is lowest at a charge of −1, by 0.22 and 0.53 eV in PBEsol. Its other charges were started only there, and on another site its levels may differ.", "VASP then ran DD-RSH-CAM on three of the defect's structures and on the perfect cell, with the atoms held. Those are the states that were stable in r²SCAN or might become so, and the hybrid hasn't tested any other charge. The valence-band top is the perfect cell's highest level, moved by r²SCAN's step from its k-point to the true top, and the gap of 4.0 eV is DD-RSH-CAM's by our DFT code. DD-RSH-CAM's share of exact exchange falls from 100% at short range to 19% at long range, which is the inverse of the crystal's electronic permittivity, and is half way between at 0.4 Å.", "As the Fermi level rises through the gap, the defect's charge goes from +1 to 0, then −1. (+1/0) lies 0.39 eV above the valence-band top and 3.64 eV below the conduction-band bottom. (0/−1) lies 0.97 eV above the valence-band top and 3.07 eV below the conduction-band bottom.", "Counting from the valence-band top, the study from r²SCAN's energies, in HSE06's gap of 3.6 eV, has (0/−1) at 0.63 eV. That puts (0/−1) 3.01 eV below HSE06's conduction-band bottom. That study's energy at a charge of 0 isn't plain r²SCAN's, whose self-interaction tends to spread a carrier. The trapped hole's energy is taken from its orbital, as calculated in the same structure without that carrier.", "At a charge of −1, it has 3 N at 2.09 to 2.35 Å, where Ca had 5 N at 2.29 to 2.79 Å (of which 2 N are now 2.95 to 3.18 Å away), and lies 0.4 Å off the site. At a charge of 0, with one unpaired electron and 85% of the atoms' spin on two N, it has 3 N at 2.15 to 2.29 Å and 1 Al at 2.62 Å, where Ca had 5 N at 2.29 to 2.79 Å (of which 2 N are now 2.89 to 3.24 Å away), and lies 0.4 Å off the site. At a charge of +1, it has 3 N at 2.05 to 2.30 Å, where Ca had 5 N at 2.29 to 2.79 Å (of which 2 N are now 3.08 to 3.31 Å away), and lies 0.6 Å off the site, and one N atom has moved 1.0 Å off its site.", "With self-interaction taken out, the study in r²SCAN traps a hole 0.63 eV from the valence-band top, at a charge of 0. Methods can differ by half an eV or more on such a carrier, even on one structure.", "No starting structure put a second hole into the first one's distortion, so a state with two may lie lower than any here, which would deepen its level or add one.", "In the study in r²SCAN, the last hole at a charge of +1 is bound hardly more deeply, if at all, than one that traps itself in the perfect crystal, which gains 0.31 eV with its self-interaction avoided. So it may belong or pass to the host, and that charge may not be stable."]}, "run_times": {"this_property": ["Our DFT code, r²SCAN DFPT permittivity and Born charges with their ground state (28 atoms, 24 k-points, further k-points of its own for the field's response): 89 s on 4 vCPUs (Intel Xeon Platinum 8488C).", "Our DFT code, RPA@r²SCAN dielectric matrix at one q-point with its ground state (28 atoms, 2 k-points, 1,698 empty bands, 150 eV screening cutoff): 44 s on 16 vCPUs (AMD EPYC).", "Our DFT code, DD-RSH-CAM single point (28 atoms, 18 k-points): 84 s on 16 vCPUs (AMD EPYC).", "Our DFT code, DD-RSH-CAM's screened stand-in single point with band energies (28 atoms, 18 k-points, bands at 6 k-points): 3.4 min on 16 vCPUs (AMD EPYC).", "Our DFT code, r²SCAN single point (28 atoms, 24 k-points): 16 s on 4 vCPUs (AMD EPYC).", "Our DFT code, HSE06 single point with band energies (28 atoms, 18 k-points, bands at 6 k-points): 2.1 min on 16 vCPUs (AMD EPYC).", "Our DFT code, r²SCAN single point with band energies (28 atoms, 48 k-points, bands at 4 k-points): 11 s on 16 vCPUs (AMD EPYC).", "Our DFT code, r²SCAN DFPT Γ-point phonons, permittivity and Born charges with their ground state (28 atoms, 24 k-points, further k-points of its own for the field's response): 81 s on 16 vCPUs (AMD EPYC).", "pydefect, finite-size charge corrections, 30 runs: 2 to 6 s each on 4 vCPUs, summing to 88 s.", "Its runs, timed or not, include those on the perfect crystal, and the semilocal search for the defect's structures."]}}